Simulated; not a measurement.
{"material": "amorphous Zr₅₄Hf₄₆ oxide", "nominal_atomic_percent": {"Hf": 15.33, "O": 66.67, "Zr": 18.0}, "how_its_cells_were_made": "The learned potential PET-MAD-S 1.6 cooled 6 melts of about 100 atoms (starting temperature 4100 to 4500 K) at 91 to 300 K/ps, with its pressure corrected to DFT's, to 45% of their starting temperature, and then to 300 K in a few ps. VASP, in r²SCAN+rVV10 without spin, then relaxed each glass's atoms and volume at 0 K. Springs kept the hot anions from pairing. So fast a quench leaves more disorder than a real glass has, and the composition may really crystallise or unmix.", "cell": "Number 3 of 6. One cell's values scatter about the glass's.", "atoms_in_the_cell": {"Hf": 16, "O": 68, "Zr": 18}, "structure": {"method": "A learned potential's quench, last relaxed in r²SCAN+rVV10 by our DFT code.", "cubic_cell_side_angstrom": 10.876, "positions_angstrom": {"Hf": [[4.87, 10.37, 8.27], [2.66, 4.79, 2.67], [9.87, 1.49, 6.87], [0.75, 7.43, 2.38], [6.41, 7.73, 9.95], [6.67, 8.03, 6.67], [1.01, 9.6, 7.62], [5.5, 10.51, 0.67], [7.17, 4.99, 5.8], [6.64, 2.34, 7.52], [2.74, 2.07, 1.25], [8.74, 5.89, 3.16], [6.19, 0.34, 5.15], [2.34, 4.2, 9.7], [0.33, 6.74, 9.75], [2.05, 7.57, 5.24]], "O": [[4.51, 8.87, 1.96], [4.67, 9.15, 10.06], [5.83, 3.61, 6.2], [9.01, 3.5, 10.26], [0.58, 4.86, 10.65], [3.82, 2.93, 2.83], [3.04, 2.28, 10.08], [1.03, 0.59, 6.9], [2.14, 3.16, 7.92], [5.56, 9.6, 6.31], [3.17, 5.91, 6.2], [1.89, 6.32, 3.71], [9.75, 10.21, 2.39], [10.47, 8.17, 8.39], [0.48, 10.33, 9.5], [8.46, 7.85, 10.14], [3.8, 8.25, 4.29], [0.09, 2.98, 5.88], [9.19, 10.22, 0.03], [7.11, 4.69, 3.82], [1.82, 9.27, 1.27], [8.15, 1.0, 8.89], [1.25, 3.33, 2.1], [1.03, 1.4, 0.22], [6.54, 3.32, 9.35], [2.3, 6.53, 1.31], [1.64, 5.63, 8.39], [2.93, 10.63, 8.42], [9.03, 5.68, 5.17], [4.64, 5.44, 2.95], [9.69, 7.85, 3.2], [7.75, 10.29, 4.14], [8.25, 3.7, 7.19], [7.0, 9.23, 8.48], [1.69, 0.83, 2.88], [6.1, 6.78, 5.19], [6.79, 8.97, 0.67], [8.47, 4.8, 1.53], [0.22, 8.56, 5.91], [10.63, 2.1, 8.56], [3.81, 0.4, 1.41], [9.73, 10.35, 7.22], [7.78, 1.27, 6.24], [2.61, 8.4, 7.03], [6.91, 5.76, 9.99], [9.98, 5.73, 8.46], [10.66, 5.59, 2.44], [5.69, 0.64, 9.81], [5.22, 1.05, 7.01], [6.13, 3.28, 1.08], [0.61, 6.1, 6.01], [1.33, 8.92, 3.75], [2.18, 7.7, 9.6], [7.05, 0.69, 1.38], [10.6, 7.8, 0.6], [5.29, 7.41, 8.13], [6.78, 1.87, 3.75], [8.51, 8.37, 5.9], [4.49, 0.15, 4.12], [10.12, 0.7, 4.62], [7.69, 6.32, 7.38], [3.37, 4.2, 0.69], [7.29, 7.29, 2.55], [4.94, 6.71, 0.29], [9.76, 2.88, 3.22], [2.08, 3.79, 4.51], [9.31, 1.78, 1.1], [4.08, 5.02, 9.11]], "Zr": [[8.94, 9.76, 8.97], [9.8, 6.9, 6.69], [3.38, 6.73, 7.98], [5.34, 4.68, 10.67], [1.56, 1.34, 8.89], [8.31, 4.75, 8.93], [3.31, 8.02, 0.39], [5.74, 3.41, 3.01], [5.33, 7.26, 3.3], [9.72, 9.54, 4.57], [0.66, 2.32, 3.97], [8.58, 1.14, 2.93], [3.11, 10.06, 3.12], [1.58, 4.36, 6.38], [0.25, 10.57, 0.7], [10.13, 3.82, 1.18], [7.68, 1.89, 10.62], [8.67, 8.58, 1.27]]}}, "density": {"method": "The volume that VASP's r²SCAN+rVV10 gave after the learned potential's quench.", "known_error": "It was 4% from the measured density (root mean square) in 45 oxide glasses and dense films.", "g_per_cm3": 7.21}, "thermal_conductivity": {"method": "Calculated by the harmonic theory of Allen and Feldman, in r²SCAN+rVV10 without spin, by our plane-wave PAW DFT code. That relaxed the cell's atoms again at its volume, to 0.003 eV/Å, and found its force constants by perturbation theory, at 500 eV and Γ. They were interpolated to 4×4×4 wavevectors, with the long-ranged forces of the Born charges. A mode's diffusivity sums its couplings to the others by the heat flux, and we gave that sum's delta function a Gaussian's standard deviation of 1.1 meV, which is four spacings of the lower half of the modes. The modes have Bose–Einstein statistics, and the structure is frozen at every temperature. Anharmonicity, the long free paths of sound waves, any electrons' heat and a film's interfaces are left out.", "known_error": "It usually reads low, and it failed its check on films. For about 55 bulk oxide glasses at room temperature, it gave a median 0.8 of the measured value, and 0.65 to 1.1 for eight in ten. About a quarter of those were measured as diffusivities, which we multiplied by our own heat capacities. For 19 oxide and nitride films the median was 0.8 too, but that range was 0.5 to 1.6, and it predicted the changes between one laboratory's films no better than assuming none. In–Zn and In–Ga–Zn oxides read 0.45 to 0.75, and no oxide of Hf or Zr could be checked. Other temperatures are nearly unchecked, and the cold values can be much lower still, as Si₃N₄'s was at 100 K.", "cautions": ["Some of these results are doubtful; see the notes after them."], "at_300_k_w_per_m_k": 0.873, "along_x_y_and_z_at_300_k_w_per_m_k": [0.871, 0.857, 0.893], "by_temperature_w_per_m_k": {"100 K": 0.413, "150 K": 0.587, "200 K": 0.716, "250 K": 0.808, "300 K": 0.873, "400 K": 0.954, "500 K": 0.998, "600 K": 1.02}, "notes_on_the_results": {"cautions": ["In this cell, some interpolated modes away from Γ are imaginary, and are left out."]}}, "dielectric_response": {"method": "Perturbation theory in r²SCAN+rVV10 by our DFT code, on a shifted 2×2×2 mesh, with the ions' part from the harmonic modes at Γ. One soft mode can dominate that part in a cell.", "known_error": "These weren't themselves checked against measurements. In 356 oxide cells both constants were a median 2% above those of a method in VASP, whose static constant erred by about 25% against measured oxides. That one was 1.6 to 1.8 times too high for five of nine films with much La or Zr, and only 0.4 to 0.6 of the four highest measured constants, those of Nb₂O₅, SrTa₂O₆, LaLuO₃ and a bismuth borate.", "electronic_dielectric_constant": 4.47, "static_dielectric_constant": 20.2, "mean_born_charges_e": {"Hf": 4.95, "O": -2.51, "Zr": 5.08}}, "notes_on_the_results": {"remarks": ["2 of the 6 melts showed Bragg peaks at first, and ended amorphous only when cooled again, faster."]}, "run_times": ["r²SCAN+rVV10 relaxation, perturbation theory with a field and Allen–Feldman sums in our DFT code (102 atoms): 621 s on 16 vCPUs (AMD EPYC)."]}